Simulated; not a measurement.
{"formula": "Sr5N2Se2", "space_group": "C2/m", "property": "relaxed structure and formation energy", "method": {"name": "r²SCAN+rVV10", "program": "dft"}, "notes": ["A learned potential took the relaxation's first steps, and DFT finished it. No distortion of lower symmetry was looked for, except any that an order of spins or orbitals brings, so the crystal may be unstable against one.", "The hull is built from a list of measured and predicted phases of these elements, in the same method. Most of those were relaxed by a learned potential and then loosely by DFT, which in a few left the potential's cell as it was.", "A label such as Sr1 counts that element's sites, in the structure's order.", "Our list of phases has no other structure of this formula, so none was compared."], "caution": "Some of these results are doubtful; see the notes after them.", "structure": {"cell": {"a": 14.124, "b": 5.053, "c": 8.008, "beta": 124.79}, "sites": [["Sr", "2a", 0, 0, 0], ["Sr", "4i", 0.1185, 0, 0.7313], ["Sr", "4i", 0.3494, 0, 0.6105], ["N", "4i", 0.1138, 0, 0.4171], ["Se", "4i", 0.3782, 0, 0.0389]], "relaxed_in": "r²SCAN+rVV10", "before_relaxation": {"source": "a calculated one from the Alexandria database", "space_group": "C2/m", "cell": {"a": 14.282, "b": 5.06, "c": 8.181, "beta": 124.77}, "sites": [["Sr", "2a", 0, 0, 0], ["Sr", "4i", 0.119, 0, 0.7305], ["Sr", "4i", 0.3506, 0, 0.6126], ["N", "4i", 0.1136, 0, 0.4192], ["Se", "4i", 0.378, 0, 0.0363]]}}, "values": {"formation_energy_eV_per_atom": -1.399, "energy_above_hull_meV_per_atom": 67, "cohesive_energy_eV_per_atom": 4.15, "band_gap_eV": 1.0, "gap_is_direct": false, "least_direct_gap_eV": 1.17, "density_g_per_cm3": 4.42, "volume_Å3_per_atom": 26.07, "magnetic_order": "none", "dimensions_of_bonding": 3, "is_polar": false, "nearest_neighbours_Å": {"Sr–N": 2.48, "Sr–Se": 3.04}, "neighbours": {"Sr1": "2 N at 2.76 Å (180° apart) and 4 Se at 3.17 Å [SrN₂Se₄ octahedron, angles 74 to 106°]", "Sr2": "2 N at 2.48 and 2.78 Å and 3 Se (1 at 3.04 and 2 at 3.11 Å) [SrN₂Se₃ trigonal bipyramid]", "Sr3": "3 N (2 at 2.61 and 1 at 2.75 Å) and 2 Se at 3.21 and 3.22 Å", "N": "6 Sr at 2.48 to 2.78 Å", "Se": "7 Sr at 3.04 to 3.22 Å"}, "shortest_distances_of_other_pairs_Å": {"Sr–Sr": 3.28}, "lowest_mixture_of_other_formulas": [{"formula": "SrSe", "space_group": "Fm-3m", "share_of_atoms": 0.444, "formation_energy_eV_per_atom": -2.388, "structure_is_from": "the Materials Project"}, {"formula": "Sr2N", "space_group": "R-3m", "share_of_atoms": 0.333, "formation_energy_eV_per_atom": -0.724, "structure_is_from": "the Materials Project"}, {"formula": "SrN", "space_group": "C2/m", "share_of_atoms": 0.222, "formation_energy_eV_per_atom": -0.737, "structure_is_from": "the Materials Project"}], "energy_above_that_mixture_meV_per_atom": 67}, "notes_on_the_results": {"notes": ["Through its 2 N and 4 Se, Sr1 shares faces with 6 Sr, edges with 2 Sr, and corners with 12 Sr (Sr–N/Se–Sr 111 to 153°). Through its 2 N and 3 Se, Sr2 shares a face with 1 Sr, edges with 6 Sr, and corners with 13 Sr (Sr–N/Se–Sr 101 to 176°). Through its 3 N and 2 Se, Sr3 shares faces with 2 Sr, edges with 6 Sr, and corners with 9 Sr (Sr–N/Se–Sr 101 to 176°).", "The formation energy is relative to fcc Sr (ferromagnetic in r²SCAN+rVV10, unlike the real metal; the moments lower that metal by about 8 meV per Sr atom), N₂ molecules and trigonal Se.", "No moments survive from a start with parallel spins.", "The band gap is indirect, from the zone-boundary point k = (0, 0, 0.5) to Γ. The least direct gap lies at Γ. Here k is in the reciprocal axes of the conventional cell.", "At its size, the gap in r²SCAN+rVV10 is typically 20 to 40% too narrow, by our tests, and can be under half the real one."], "on_the_method": {"known_error": "On compounds with a large volume per atom in our tests, it missed measured formation enthalpies by 0.06 eV per atom and volumes by 1.7% on average. Its competing phases and elements may have used any of our builds. Put on one zero, their energies agreed within 0.13 meV per atom in nine of ten, but about one magnetic run in fifty ended in another state."}}, "run_times": {"relaxation_and_ground_state": ["The learned potential PET-MAD, first guess at the structure, which DFT may not use (9 atoms): 12 s on 4 vCPUs (AMD EPYC).", "r²SCAN+rVV10 single point (9 atoms, 45 k-points, spin-polarised): 13 s on 4 vCPUs (AMD EPYC).", "r²SCAN+rVV10 single point (9 atoms, 192 k-points): 10 s on 16 vCPUs (AMD EPYC).", "r²SCAN+rVV10 relaxation (9 atoms, 45 k-points, 5 steps): 7 s on 16 vCPUs (AMD EPYC).", "r²SCAN+rVV10 single point with band energies (9 atoms, 45 k-points, bands at 90 k-points): 9 s on 16 vCPUs (AMD EPYC).", "r²SCAN+rVV10 single point with band energies, 2 runs (9 atoms, 45 k-points): 10 s (bands at 10 k-points) and 11 s (bands at 20 k-points) on 4 vCPUs (AMD EPYC).", "Together these used 10 vCPU-minutes."]}}